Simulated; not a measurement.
{"formula": "MgHgSe2", "space_group": "P1", "property": "lattice thermal conductivity", "of": {"temperature_K": 300}, "method": {"name": "the phonons' Boltzmann equation with three-phonon, four-phonon and isotope scattering, and wave-like tunnelling between branches, on forces from r²SCAN+rVV10", "program": "The DFT code, phono3py 4.13 and FourPhonon 1.3, with our own scripts for the force constants", "known_error": "In our test of r²SCAN near 300 K on 7 crystals with such strongly damped phonons, it was typically a factor of 1.4 from the measured value, and mostly too low."}, "notes": ["Mg and Hg are ordered here on sites with like surroundings, over which a real sample may mix them at random. The conductivity is the ordered model's. Scattering by disorder is left out, so the disordered alloy's may be several times lower, above all where it mixes unlike masses.", "The conductivity is a mean over directions, for the perfect lattice as it is at 0 K, whether or not that survives to this temperature.", "The force constants were fitted to the forces in 296 randomly displaced supercells, with Born charges found by perturbation theory with r²SCAN.", "The strongest bonds set the cubic forces' share, which says little of a loosely held atom.", "The carriers' medians are weighted by the heat that each mode carries, and that of the free path needn't be the product of the other two. These medians follow whichever modes still carry the heat, so more scattering can raise them.", "The carriers' speed along a direction is only its part that way, and the figures that name no direction are of the mean.", "Branches are counted from the lowest at each wavevector.", "The phonons' mesh has 1,377 wavevectors, and a listed mode's share of the heat is that of all its equivalent wavevectors together. The modes nearest Γ also stand for the longer waves that the mesh misses, so their shares, and those of the lowest frequencies, depend on the mesh. The four-phonon rates are sampled at random, so the lifetime and share of a mode that is scattered mostly that way can be far off.", "Tunnelling between branches is in the conductivity, and is left out of the shares of the heat and of the medians.", "An element's sites are numbered in the order in which the structure lists them.", "Wavevectors q are in the reciprocal axes of the conventional cell.", "The values leave out spin–orbit coupling.", "The remaining notes are on the crystal's structure and ground state.", "The gap in r²SCAN+rVV10 is typically 20 to 30% too narrow, by our tests."], "caution": "Some of these results are doubtful; see the notes after them.", "values": {"conductivity_W_per_m_K": 0.7, "conductivity_by_axis_W_per_m_K": {"a": 1.1, "b": 0.48, "c": 0.55}, "principal_conductivities_W_per_m_K": [0.45, 0.56, 1.1], "isotopically_pure_conductivity_W_per_m_K": 0.71, "conductivity_in_100_nm_grains_W_per_m_K": 0.6, "conductivity_by_axis_within_one_100_nm_grain_W_per_m_K": {"a": 0.98, "b": 0.4, "c": 0.44}, "frequency_below_which_heat_is_carried_in_100_nm_grains_cm-1": {"50%": 44, "90%": 111}, "percent_of_heat_by_the_lowest_three_branches_in_100_nm_grains": 38, "lattice_thermal_diffusivity_mm2_per_s": 0.47, "isochoric_heat_capacity_MJ_per_m3_K": 1.5, "heat_carriers": {"median_free_path_nm": 5.2, "median_speed_km_per_s": 1.4, "median_lifetime_ps": 4.3, "percent_of_heat_capacity_that_carries_half_the_heat": 2.2}, "heat_carriers_along_the_best_direction": {"median_speed_km_per_s": 1.3, "median_lifetime_ps": 2.8, "percent_of_heat_capacity_that_carries_half_the_heat": 2.2}, "heat_carriers_along_the_worst_direction": {"median_speed_km_per_s": 0.82, "median_lifetime_ps": 8.7, "percent_of_heat_capacity_that_carries_half_the_heat": 0.27}, "frequency_below_which_heat_is_carried_cm-1": {"50%": 35, "90%": 104}, "percent_of_heat_by_frequency_cm-1": {"0 to 20": 37, "20 to 40": 18, "40 to 60": 15, "60 to 80": 13, "80 to 100": 6, "100 to 120": 4, "120 to 140": 2, "140 to 160": 1, "over 160": 5}, "percent_of_heat_by_branch": {"1": 19, "2": 21, "3": 7, "4": 5, "5": 6, "6": 4, "7 to 24": 39}, "modes_that_carry_the_most_heat": [{"branch": 1, "at": "q = (1/17, 0, 0)", "equivalent_wavevectors": 2, "frequency_cm-1": 4, "speed_km_per_s": 2.0, "lifetime_ps": 59, "percent_of_heat": 2.0}, {"branch": 2, "at": "q = (0, 0, 1/9)", "equivalent_wavevectors": 2, "frequency_cm-1": 9, "speed_km_per_s": 1.9, "lifetime_ps": 68, "percent_of_heat": 1.8}, {"branch": 2, "at": "q = (1/17, 0, 0)", "equivalent_wavevectors": 2, "frequency_cm-1": 7, "speed_km_per_s": 1.3, "lifetime_ps": 120, "percent_of_heat": 1.7}, {"branch": 1, "at": "q = (0, 0, 1/9)", "equivalent_wavevectors": 2, "frequency_cm-1": 5, "speed_km_per_s": 1.3, "lifetime_ps": 120, "percent_of_heat": 1.5}, {"branch": 1, "at": "q = (1/17, 0, 1/9)", "equivalent_wavevectors": 2, "frequency_cm-1": 8, "speed_km_per_s": 1.6, "lifetime_ps": 69, "percent_of_heat": 1.4}, {"branch": 2, "at": "q = (0, 1/9, 0)", "equivalent_wavevectors": 2, "frequency_cm-1": 7, "speed_km_per_s": 1.4, "lifetime_ps": 61, "percent_of_heat": 1.3}, {"branch": 2, "at": "q = (1/17, 0, 1/9)", "equivalent_wavevectors": 2, "frequency_cm-1": 10, "speed_km_per_s": 1.9, "lifetime_ps": 38, "percent_of_heat": 1.2}, {"branch": 1, "at": "q = (1/17, 1/9, 0)", "equivalent_wavevectors": 2, "frequency_cm-1": 10, "speed_km_per_s": 1.8, "lifetime_ps": 38, "percent_of_heat": 1.1}], "heat_capacity_weighted_anharmonic_linewidth_percent_of_frequency": 5.0, "cubic_forces_at_classical_thermal_displacements_percent_of_harmonic": 24, "four_phonon_percent_of_heat_carrying_phonons_scattering": 28, "tunnelling_percent_of_conductivity": 16}, "structure": {"cell": {"a": 4.01, "b": 6.651, "c": 8.079, "alpha": 89.31, "beta": 77.07, "gamma": 87.2}, "sites": [["Mg", "1a", 0, 0, 0], ["Mg", "1a", 0.3419, 0.4776, 0.3008], ["Hg", "1a", 0.7243, 0.5425, 0.8002], ["Hg", "1a", 0.8851, 0.0084, 0.5221], ["Se", "1a", 0.2392, 0.6873, 0.576], ["Se", "1a", 0.4834, 0.7513, 0.0763], ["Se", "1a", 0.5816, 0.1691, 0.8182], ["Se", "1a", 0.8788, 0.2402, 0.2658]], "relaxed_in": "r²SCAN+rVV10", "starting_structure": "a calculated one from the Alexandria database"}, "ground_state": {"method": "r²SCAN+rVV10", "program": "dft", "energy_above_hull_meV_per_atom": 69, "magnetic_order": "none"}, "notes_on_the_results": {"notes": ["The direction of the lowest principal value lies 29° from b.", "The conductivity would be 46% higher without four-phonon scattering, and 1% lower in the relaxation-time approximation.", "Our own correction for the longest sound waves, which phono3py's mesh samples poorly, gives 8% of the conductivity.", "The grains' walls are taken to scatter every phonon. The conductivity in grains includes 0.11 W/(m K) of tunnelling, which was calculated again with the walls' scattering added to the modes' widths. The values by axis within one grain include tunnelling.", "Tunnelling isn't calculated again for the mean values without four-phonon scattering and with one isotope of each element, but is held at 0.11 W/(m K).", "By the fitted force constants, the lowest optical mode at Γ is 22 cm⁻¹, with 80% of its kinetic energy on Hg (41% on Hg1 and 39% on Hg2) and 19% on Se; and the lowest mode of the waves that double the cell, at q = (0, 0, 1/2), is 16 cm⁻¹, moving the atoms mostly along a, with 60% of its kinetic energy on Hg (58% on Hg1) and 36% on Se (12% on Se3 and 11% on Se2). Under 40 cm⁻¹ the fit can be off by tens of cm⁻¹, and can hide a weak instability. A mode can be low because its atoms are heavy, so these shares needn't show which atom is held most loosely.", "At 300 K its phonons are strongly damped. Heat then also shifts their frequencies, which is left out, and can change the value by a third or more.", "A separate calculation of its harmonic spectrum, by frozen waves, found no imaginary mode at its own wavevectors.", "The remaining notes are on the crystal's structure and ground state.", "Another structure of this formula, one from Alexandria in space group Pmn2_1, lies 34 meV per atom below the crystal."]}, "run_times": {"this_property": ["Drawing of randomly displaced supercells: 2 s on 4 vCPUs (Intel Xeon).", "r²SCAN+rVV10 single point, 186 runs: from 6 s (40 atoms, 6 k-points) to 50 s (40 atoms, 12 k-points) on 16 vCPUs, summing to 54 min.", "r²SCAN+rVV10 single point, 114 runs: from 19 s (24 atoms, 2×2×2 k-mesh) to 66 s (40 atoms, 4 k-points) on 4 vCPUs (Intel Xeon), summing to 81 min.", "r²SCAN DFPT permittivity and Born charges with their ground state (8 atoms, 108 k-points, further k-points of its own for the field's response): 40 s on 16 vCPUs (AMD EPYC).", "phono3py and FourPhonon, phonon Boltzmann transport with three-phonon scattering and randomly sampled four-phonon processes, after a fit of force constants to given forces (8 atoms, 1,377 three-phonon q-points): 9.5 min on 16 vCPUs (AMD EPYC).", "Together these used 23 vCPU-hours."]}}